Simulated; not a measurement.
{"step": "CH3CH2OH* + F* → CH3CH2O* + HF*", "face": "Ru(0001)", "about": "Part of a network of reactions for the thermal atomic layer deposition of Ru on itself. The slab was cut from the crystal at rev-vdW-DF2's lattice (a = 2.711, c = 4.276 Å), and is 6.4 Å thick, with its lowest 50% of atoms held. In rev-vdW-DF2's tests of this slab with Cl, CO and an adatom, a finer k-mesh than the energies' moved an energy of adsorption by up to 0.01 eV (0.5%), a wider cell (where the site was the same) by 0.01 eV (0.6%), and more held layers by 0.07 eV (3.3%), where the percentages are of those energies' mean size.", "method": "Plane-wave PAW DFT in our DFT code. rev-vdW-DF2 made the structures and vibrations, from starts that learned potentials proposed, and r²SCAN+rVV10, optB88-vdW and RPBE are single points on those structures. optB88-vdW is close kin to rev-vdW-DF2, so their agreement shows little, and RPBE has no dispersion, so it binds large fragments too weakly. A star marks what is adsorbed. Each fragment is alone in its cell on a clean face, where a film that grows is crowded and rough. Energies are electronic, with no zero-point energy unless they say so. The slab is Ru64, with its lowest 32 atoms held, in a cell of 1.02 nm² by 25 Å, with a dipole correction. Its k-mesh is 2×2 shifted for structures and 3×3 shifted for energies, which are extrapolated from a Gaussian smearing of 0.2 eV. Each energy had a search for lower electronic states. rev-vdW-DF2's also tested for a magnet, and the other methods have spin only where it found one. Wavenumbers are with the slab held still, so by the reduced mass the stretch of a bond to one of its atoms is too low, by up to about half where that atom is much the lighter. Reactants and products are each at their lowest found, and apart, from runs that aren't among those timed here. Atoms count as bonded within 1.22 times the sum of their covalent radii plus 0.1 Å, and hollows of different stacking aren't told apart.", "search": "The learned potential PET-MAD began 18 scans and 40 guesses with the bonds half made, and refined the lowest, which it also tried at 24 other places. Another learned potential climbed from 32 copies of the lowest tops. DFT tried 3 of the lowest paths, and a lower one may exist. Moves between sites and conformers are taken to be faster than the step. One calculator jumped between all these structures, which is the likely cause of any warning on its trajectory's energy.", "known_errors": ["Against 15 barriers of small molecules on Ru, Rh, Ir and NiAl, derived from measurements (three are those of functionals that match molecular beams, one of them RPBE), the mean absolute error was 0.41 eV (46% of the mean size) in rev-vdW-DF2, 0.50 (55%) in r²SCAN+rVV10, 0.35 (39%) in optB88-vdW and 0.16 (18%) in RPBE. On average rev-vdW-DF2 put the 7 from the gas 0.56 eV (77%) too low, the 5 splittings on the surface 0.29 eV (31%) too low and the 3 recombinations 0.28 eV (22%) too high. In rev-vdW-DF2, 29 differences between them of over 0.2 eV (0.87 on average) were 58% off, and 86% had the right sign. So rev-vdW-DF2 missed our pass mark (0.2 eV and 25%, with differences under 50% off and 85% right in sign). RPBE met it. Trends between faces are barely tested. No measured case had a halogen, a precursor or a large ligand, or was on Mo or a silicide.", "A random 162 steps were searched again on PET-MAD alone, about three times as hard and from another seed. In rev-vdW-DF2 its top was over 0.1 eV lower (about 14% of a typical barrier) in 24, and that much higher in 11. Only 10 of the lower ones were converged saddles that lead to the products, and those were at most 0.5 eV lower.", "As a test of the program alone, VASP made r²SCAN+rVV10 single points on the same structures for 1099 steps of smaller fragments without spin. Its barriers differed from our DFT code's by a mean 0.004 eV (0.6% of their mean size), and by at most 0.03."], "outcome": "The top is a saddle that was converged on DFT's forces, with a negative curvature along its mode. DFT relaxations from its two sides gave the structures before and after it. Those could stop at 0.05 eV/Å, so either may be a shelf and no true minimum.", "top_above_the_reactants_eV": {"rev-vdW-DF2": 0.14, "r²SCAN+rVV10": 0.19, "optB88-vdW": 0.16, "RPBE": 0.15, "range": "0.05 eV, 31% of their mean size (0.05 eV without RPBE)"}, "reaction_energy_eV": {"rev-vdW-DF2": 0.04, "r²SCAN+rVV10": 0.11, "optB88-vdW": 0.08, "RPBE": 0.03, "range": "0.08 eV, of values near zero (0.07 eV without RPBE)", "signs": "too near zero to tell"}, "rates": {"about": "By transition-state theory, at kT/h over the highest in free energy of the top and the two sides, with no tunnelling, diffusion or count of equivalent paths. Where two fragments meet, a constant is per site, and is to be multiplied by both coverages. The adsorbate's atoms vibrate harmonically on a rigid slab, with imaginary modes and those under 50 cm⁻¹ raised to that, which understates the entropy of what is loosely bound.", "°C": [200, 300, 400], "forward": {"rev-vdW-DF2_zero_point_change_to_the_top_eV": -0.05, "rev-vdW-DF2_prefactor_over_the_top_at_300_°C_per_s": "6.0e+12", "log10_rate_constant_per_s": {"rev-vdW-DF2": [11.8, 12.0, 12.2], "r²SCAN+rVV10": [11.3, 11.6, 11.8], "optB88-vdW": [11.6, 11.8, 12.0], "RPBE": [11.6, 11.9, 12.0], "range": [0.5, 0.4, 0.4], "range_without_RPBE": [0.5, 0.4, 0.4]}}, "backward": {"rev-vdW-DF2_zero_point_change_to_the_top_eV": 0.0, "rev-vdW-DF2_prefactor_over_the_top_at_300_°C_per_s": "1.4e+12", "log10_rate_constant_per_s": {"rev-vdW-DF2": [11.1, 11.3, 11.4], "r²SCAN+rVV10": [11.4, 11.5, 11.6], "optB88-vdW": [11.3, 11.4, 11.5], "RPBE": [10.8, 11.1, 11.2], "range": [0.6, 0.4, 0.4], "range_without_RPBE": [0.3, 0.2, 0.2]}}}, "in_rev-vdW-DF2": {"apart": {"CH3CH2OH*": "O to 1 Ru", "F*": "F to 3 Ru", "CH3CH2O*": "O to 3 Ru", "HF*": "no bond to the slab"}, "along_the_path": {"before": {"eV_against_the_top_on_the_structures_mesh": -0.48, "parting_O8–H9_Å": 1.06, "forming_H9–F10_Å": 1.35, "bonded": "O to 2 Ru; F to 1 Ru"}, "top": {"eV_against_the_top_on_the_structures_mesh": 0.0, "parting_O8–H9_Å": 2.06, "forming_H9–F10_Å": 0.96, "bonded": "O to 3 Ru"}, "after": {"eV_against_the_top_on_the_structures_mesh": -0.18, "parting_O8–H9_Å": 3.89, "forming_H9–F10_Å": 0.95, "bonded": "O to 3 Ru"}}, "at_the_top": {"bonds_to_the_slab_Å": {"O8–Ru(s)": [2.2, 2.2, 2.25]}, "own_bonds_Å": {"C1–C5": 1.51, "C5–O8": 1.46}, "bader_charge_e": -0.55, "bader_charges_e": {"C1": 0.02, "C5": 0.44, "O8": -1.04, "F10": -0.73}, "work_function_eV": {"clean": 5.3, "with_it": 4.68}, "d_band_centre_of_the_bonded_atoms_when_clean_eV": -1.46, "largest_move_of_a_slab_atom_Å": 0.05, "wavenumbers_cm-1": "242i 31 66 76 97 136 150 179 215 277 328 479 552 790 841 978 1068 1124 1245 1326 1355 1422 1432 1457 2924 2928 2964 2999 3011 3448", "structure_Å": "C1 0.00 0.00 3.50; H2 0.29 0.04 4.56; H3 0.65 0.68 2.93; H4 -1.04 0.36 3.42; C5 0.13 -1.42 2.99; H6 1.17 -1.78 3.04; H7 -0.50 -2.12 3.56; O8 -0.27 -1.50 1.60; H9 -2.17 -2.06 2.19; F10 -2.78 -2.72 2.51; Ru(s) 1.02 -0.71 0.00; Ru(s) -0.28 -3.02 0.01; Ru(s) -1.64 -0.67 0.01"}}, "notes_on_the_results": {"doubts": ["The minimum just before the top, with the reactants side by side, lies 0.34 eV below them apart, so the barrier from there is that much higher."]}, "run_times": ["a search for a fragment's poses with the learned potential PET-MAD (73 atoms): 153 s on 16 vCPUs (AMD EPYC).", "a search for a step's saddles with the learned potential PET-MAD (74 atoms): 1,130 s on 16 vCPUs (AMD EPYC).", "rev-vdW-DF2 search for a saddle and its ends in our DFT code, with the learned potential PET-MAD choosing the steps (74 atoms): 921 s on 16 vCPUs (AMD EPYC).", "rev-vdW-DF2 relaxation of a slab in our DFT code (64 atoms): 29 s on 16 vCPUs (AMD EPYC).", "rev-vdW-DF2 single point on a slab in our DFT code, with a search for lower electronic states, 3 runs (64 to 74 atoms): 18 to 380 s each on 16 vCPUs (AMD EPYC).", "r²SCAN+rVV10 single point on a slab in our DFT code, with a search for lower electronic states, 2 runs (64 to 74 atoms): 115 to 199 s each on 16 vCPUs (AMD EPYC).", "optB88-vdW single point on a slab in our DFT code, with a search for lower electronic states, 2 runs (64 to 74 atoms): 35 to 58 s each on 16 vCPUs (AMD EPYC).", "RPBE single point on a slab in our DFT code, with a search for lower electronic states, 2 runs (64 to 74 atoms): 31 to 65 s each on 16 vCPUs (AMD EPYC).", "searches for saddles and their ends with a learned potential, and not DFT (74 atoms): 34 s on one shared H100.", "rev-vdW-DF2 force constants of an adsorbate by finite differences in our DFT code, 2 runs (74 atoms): 547 to 574 s each on 16 vCPUs (AMD EPYC)."]}